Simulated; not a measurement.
{"defect": "a regular O atom, as a place where a carrier may trap itself", "place": "0.9 Å into the amorphous SiO₂ from interface 1, the Si face, (0001), of 4H-SiC under SiO₂", "stack": "SiO₂ on the polar faces of 4H-SiC", "series": ["regular sites of one stack as traps, in a stack of SiO₂ on the polar faces of 4H-SiC"], "model": "The clean cell has 282 atoms and is 11.1 × 11.1 Å in the plane. It repeats 15 Å of 4H-SiC and 11 Å of amorphous SiO₂, with no vacuum. In the plane the 4H-SiC has r²SCAN's lattice constant (a = 3.078 Å). The film is one small, fully bonded network of about 2.2 g/cm³, which stands in for the glass. Interface 1 has 11 Si–O bonds to the film, with one C adatom on three Si. Interface 2 has eight C–Si and three C–O bonds to the film. The cell is one of 48 networks that were annealed by switching bonds under a model of springs, with eight H atoms on chosen sorts of site. The learned potential PET-MAD relaxed the lowest, and r²SCAN chose among eight for a low energy, a clean gap, a small field in the channel and a usual density. The cell was aged until 47 anneals and pushes with PET-MAD proposed nothing that r²SCAN put 0.01 eV lower. r²SCAN then relaxed its atoms and its period. A real interface has many local structures, and this is only one.", "method": "Plane-wave PAW DFT in our DFT code, with waves that fade out about a cutoff of 510 eV and end at 561, the one k-point (¼, ¼, ¼) and 0.01 eV of Gaussian smearing. The meta-GGA r²SCAN and the screened hybrid HSE06 each relaxed all the atoms, at a fixed lattice. The learned potential PET-MAD, which knows no charge, relaxed 40 starts near this site and proposed 6 forms. Rough neutral single points, and then the relaxed states' orbitals, suggested which charges could be stable with the Fermi level between about -1.6 and 4.7 eV on HSE06's scale below. No charge past ±4 was tried, nor past ±2 in a cell that differs from the clean one only by an O atom or an added H. r²SCAN relaxed the likeliest forms, and some that were built by rule, with the charge +2, +1 or 0. In each charge that it held, it also relaxed any new form among the lowest two that another learned potential found from those forms and 32 or more distortions. That search had two rounds, whose starts and forms are counted together, repeats included. The second had more and other distortions, and handed up to twice as many forms to r²SCAN. HSE06 relaxed the lowest of them and further starts, with the charge +1 or 0. Each charge's lowest state was then solved again, in every functional, with a free spin and a search for lower electronic states. A charge counts only if it stays at the defect. Its periodic images are removed by this study's own solution of Komsa and Pasquarello's model, with a Gaussian charge and a fitted dipole between layers of calculated permittivity, lined up at the far atoms. As a check, HSE06 relaxed each state again in a cell of twice the area, without that search. A layer's band edges are calculated apart, in the same functional on a k-mesh, and lined up by the potential at its inner atoms. They are the bulk material's, and lack a thin layer's confinement, though a monolayer's are those of the lone sheet. A crystal's have r²SCAN's shift from spin–orbit coupling, which nothing else has, and a glass's lie in the tails of its bands. No energy has vibrations or temperature.", "known_errors": "Against 10 measured levels of dangling bonds at Si and SiC under SiO₂, HSE06 was 0.58 eV off on average (28% of the gap). That failed our check, as it did no better between like cases than predicting no change. On Si its +1/0 levels were on average 0.31 eV too low (28%), and its 0/−1 levels 0.13 eV too high (12%). On SiC those of a C adatom over a second-layer C, which may not be the measured centre, were 2.01 eV too high (62%). On the hollow site, which was tried afterwards, its +1/0 level was 0.43 eV too low (13%), and its 0/−1 level 0.92 eV too high (28%). Against 46 measured levels of main-group defects in bulk crystals, placed in the middle of such stacks' channels, HSE06 gave a value for 43, and was 0.13 eV off on average (7% of the gap). That missed our marks, but beat predicting no change between like cases. Against 24 measured levels of transition metals placed likewise, HSE06 was 0.18 eV off on average (13% of the gap). That passed our check. Against 9 measured levels in insulators, which are less surely assigned, HSE06 gave a value for 7, and was 0.54 eV off on average (8% of the insulator's calculated gap), mostly too low. That missed our marks, but beat predicting no change between like cases. Against 36 measured valence offsets at insulators, HSE06 was 0.73 eV off on average (36% of their size), mostly too low. That missed our marks, but beat predicting no change between like cases. HSE06's isotropic hyperfine couplings were a median of 22% from 9 measured ones. That missed our marks, but beat predicting no change between like cases. This stack's HSE06 barrier for holes from 4H-SiC into amorphous SiO₂, at its (0001) face, is 0.64 eV (23%) under the median of 4 laboratories' measurements, which span 1.1 eV. This stack's HSE06 barrier for electrons from the valence edge of 4H-SiC into amorphous SiO₂, at its (0001) face, is 0.72 eV (12%) under one laboratory's measurement. A 4×4 k-mesh moved r²SCAN's formation energies of seven defects by up to 0.03 eV (about 1%) in a stack on Si that is 12 Å wide, and a Si vacancy's by 0.18 eV (about 5%) in one of 11 Å. The search for forms had one round unless the method says two, and it can miss a lower one, above all in a glass. After one round, a harder search put some charge over 0.1 eV lower in r²SCAN in 18 of 70 random defects, by 0.55 eV on average (19% of those formation energies) and up to 1.3. After two, a third round did so in 8 of 50 others, by 0.47 eV on average (23% of those formation energies) and up to 1.0. A state with fewer than two unpaired electrons had our DFT code's light search for lower electronic states, and its standard one lowered none of 180 such states. In 139 defects, VASP's r²SCAN levels on the same structures differed by 0.02 eV on average (0.8% of the first layer's HSE06 gap).", "notes": ["The clean stack has this site as it stands, so the formation energies are only those of charging or reshaping it.", "None of the other charges that were tried gave HSE06 a deep level in that range. This cell can't show a shallow level.", "The defect may have further levels in its own layer's wider gap, since a charge whose orbital lies in the bands of 4H-SiC can't be kept on it here."], "conventions": "Edges, levels and orbitals count from each functional's own valence edge of 4H-SiC, where that layer comes nearest to the defect. A formation energy has the Fermi level there. Atoms keep their numbers in the clean stack. The near atoms' places count from the defect's centre, with z across the layers. Each is at its periodic image nearest that, so a bond may cross the cell's edge. An IAO charge is an atom's charge in our DFT code's intrinsic atomic orbitals.", "the_site_in_the_clean_stack_in_HSE06": {"atoms": [{"atom": "O222", "bonds_angstrom": ["Si 1.648", "Si 1.663"], "bond_angles_degrees": [120.2], "iao_charge": -0.9}]}, "band_edges_eV": {"HSE06": {"4H-SiC": {"valence": 0.0, "conduction": 3.13}, "amorphous SiO₂": {"valence": -2.22, "conduction": 5.25}}, "HISS": {"4H-SiC": {"valence": 0.0, "conduction": 3.67}, "amorphous SiO₂": {"valence": -2.59, "conduction": 5.95}}, "TASK": {"4H-SiC": {"valence": 0.0, "conduction": 2.96}, "amorphous SiO₂": {"valence": -2.06, "conduction": 6.44}}, "r²SCAN": {"4H-SiC": {"valence": 0.0, "conduction": 2.6}, "amorphous SiO₂": {"valence": -1.8, "conduction": 4.56}}, "G₀W₀ from HSE06, in the bulk crystal, on HSE06's scale, with no like correction to the defect's levels": {"known_error": "G₀W₀'s edges aren't shown to be better than the hybrids'. It has no vertex terms or vibrations, its gap of Si is 1.41 eV, or 26% over the 1.12 measured at room temperature, and a start from r²SCAN made seven crystals' gaps 6 to 15% narrower.", "4H-SiC": {"valence": -0.68, "conduction": 3.01}}}, "lowest held charges as the Fermi level rises through the gap of 4H-SiC": {"HSE06": ["0"], "HISS": ["0"], "TASK": ["0"], "r²SCAN": ["0"]}, "charge_states": [{"charge": "0", "formation_energy_eV": {"HSE06": 0.0, "HISS": 0.0, "r²SCAN": 0.0}, "in_HSE06": {"net_spin_moment_mu_B": 0, "atoms": [{"atom": "O222", "bonds_angstrom": {"Si194": 1.648, "Si177": 1.663}, "bond_angles_degrees": [120.2], "iao_charge": -0.9, "iao_charge_in_the_clean_stack": -0.9}], "largest_move_of_a_host_atom_angstrom": {"within 5 Å": 0.0, "beyond": 0.01}, "included_correction_for_periodic_images_eV": 0.0, "near_atoms_angstrom": {"O222": [0.0, 0.0, 0.0], "Si194": [1.5, 0.44, 0.53], "Si177": [-0.33, -0.03, -1.63], "O234": [1.74, 1.95, -0.03], "O277": [2.55, -0.62, -0.12], "O229": [1.76, 0.38, 2.1], "C163": [0.91, -1.29, -2.31], "C164": [0.03, 1.72, -2.26], "C161": [-2.07, -0.5, -2.18], "O250": [-0.94, 1.85, 2.28], "Si179": [2.6, -0.75, -1.74], "O257": [-2.2, -2.4, -0.04], "Si180": [1.74, 2.21, -1.66], "O253": [-1.36, 2.98, -0.01], "O235": [-2.47, -0.37, 2.21], "Si218": [-1.42, 0.51, 3.05], "O245": [-0.22, -0.48, 3.45]}}, "change of HSE06's formation energy in a cell of twice the area, eV": 0.0}], "charges_tried_and_not_held": {"HSE06": {"+1": "a hole lay in the stack's own filled states, wholly or in part"}, "r²SCAN": {"+2": "a hole lay in the stack's own filled states, wholly or in part", "+1": "a hole lay in the stack's own filled states, wholly or in part"}}, "run_times": ["r²SCAN relaxation in our DFT code, 4 runs (282 atoms): 48 to 130 s each on 16 vCPUs (AMD EPYC).", "search of the defect's forms with the learned potential PET-MAD, 2 runs (282 atoms): 181 to 559 s each on 16 vCPUs (AMD EPYC, Intel Xeon).", "r²SCAN single point with a search for lower states in our DFT code, 2 runs (282 atoms): 86 to 100 s each on 16 vCPUs (AMD EPYC).", "r²SCAN rough single points on the proposed forms in our DFT code, 2 runs (282 atoms): 54 to 76 s each on 16 vCPUs (AMD EPYC, AMD EPYC 9755).", "relaxations with a learned potential, and not DFT, 2 runs (282 atoms): 5 to 14 s each on one shared H100.", "r²SCAN relaxation in our DFT code (282 atoms): 15 s on one H100.", "HSE06 relaxation in our DFT code, 3 runs (282 atoms): 163 to 614 s each on 16 vCPUs (AMD EPYC).", "HSE06 single point with a search for lower states in our DFT code, 2 runs (282 atoms): 29 to 37 s each on one H200.", "HISS single point with a search for lower states in our DFT code, 2 runs (282 atoms): 53 to 59 s each on one H200.", "TASK single point with a search for lower states in our DFT code, 2 runs (282 atoms): 83 to 84 s each on 16 vCPUs (AMD EPYC).", "HSE06 relaxation in our DFT code, 2 runs (564 atoms): 26 to 32 s each on one H200."]}